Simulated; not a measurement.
{"formula": "LiCeSbO", "space_group": "P4/nmm", "property": "Mössbauer parameters", "of": {"nucleus": "121Sb"}, "method": {"name": "r²SCAN", "program": "dft", "known_error": "In our tests its isomer shifts missed 16 measured ones by 0.5 mm/s on average, and its quadrupole couplings missed 83 measured ones of various elements, three of them Sb's, by 10% in the median."}, "notes": ["The parameters are for atoms at rest. Velocities are for the γ ray of 37.13 keV. The coupling is eQVzz, for the ground level's tabulated quadrupole moment Q of −543 mb (Stone, IAEA, INDC(NDS)-0833, 2021).", "The hyperfine field rests on the calculated magnetic order, leaves out its orbital and dipolar parts, and isn't given as a value. At Sb in Pd₂MnSb it was 15% too large (Phys. Rev. C 13, OSTI 7362589).", "The isomer shift is against InSb, from the density at the nucleus by a straight line that is fitted to the measured shifts of 16 sites. In our tests that line put InSb itself at +0.47 mm/s, and not at zero. How well it ranks similar crystals hasn't been tested.", "Spin–orbit coupling is left out, which can move the gradients at and beside Ce and Sb. In our tests it moved some heavy elements' by next to nothing, and Bi's in Bi₂Se₃ by over half.", "The gradients are those of the magnetic state, whose order, uneven filling of the orbitals or slight distortion can give a site a gradient or an asymmetry that the structure's symmetry forbids.", "Where the asymmetry is near 1, the signs and Vzz's axis say little.", "The remaining notes are on the crystal's structure and ground state.", "r²SCAN leaves the 4f electron of trivalent Ce at the Fermi level, which can make an insulator a metal. A partly filled 4f shell has several states in r²SCAN, and a calculation can end in one that is up to 0.1 eV per atom above the lowest.", "r²SCAN can give a metal moments that are too large, or that the real one lacks, and can choose the wrong order."], "caution": "The crystal's structure or ground state is in some doubt; see the notes after the results.", "values": {"sites": {"Sb": {"isomer_shift_mm_per_s": 0.48, "quadrupole_coupling_mm_per_s": 8.29, "Vzz_1e21_V_per_m2": -18.9, "asymmetry": 0.95, "Vzz_axis": "along c", "contact_hyperfine_field_T": null}}}, "structure": {"origin_choice": 2, "cell": {"a": 4.039, "c": 10.03}, "sites": [["Li", "2a", 0.75, 0.25, 0], ["Ce", "2c", 0.25, 0.25, 0.3808], ["Sb", "2c", 0.25, 0.25, 0.8073], ["O", "2b", 0.75, 0.25, 0.5]], "relaxed_in": "r²SCAN", "starting_structure": "a calculated one from the Alexandria database"}, "ground_state": {"method": "r²SCAN", "program": "dft", "energy_above_hull_meV_per_atom": 34, "magnetic_order": "antiferromagnetic"}, "notes_on_the_results": {"notes": ["At Sb the calculation gives a contact hyperfine field of size 0.1 T.", "By Löwdin's projections, Sb's valence shell holds 1.64 s and 4.11 p electrons, of which the p orbital along the axis of Vzz holds 1.50 electrons, and the two across it 1.30 each on average. These counts move charge from anions to cations, so they compare only between sites with like neighbours, and to about 0.03 electron. In our tests an imbalance of under 0.2 electron followed the gradient poorly. In a few test crystals an s electron was worth about −19 mm/s of shift, and a p electron +1.", "The remaining notes are on the crystal's structure and ground state.", "In its magnetic order, a distortion strains the crystal by up to 2.1% and shifts atoms by up to 0.07 Å, which is averaged out in the structure that is given."]}, "run_times": {"this_property": ["r²SCAN single point with electric field gradients, 2 runs (16 atoms, spin-polarised): 2.1 min (280 k-points) and 2.4 min (600 k-points) on 16 vCPUs (Intel Xeon).", "r²SCAN single point (16 atoms, 288 k-points, spin-polarised): 2.1 min on 16 vCPUs (Intel Xeon).", "Together these used 1.8 vCPU-hours."]}}